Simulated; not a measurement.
{"formula": "TlH6As3O11", "space_group": "C2/m", "property": "relaxed structure and formation energy", "method": {"name": "r²SCAN", "program": "our DFT code", "known_error": "On oxides and halides in our tests, it missed measured formation enthalpies by 0.07 eV per atom and volumes by 1% on average. Its competing phases and elements may have used any of our builds. Put on one zero, their energies agreed within 0.13 meV per atom in nine of ten, but about one magnetic run in fifty ended in another state."}, "notes": ["The values with spin–orbit coupling rest on a further run, with no atom moved. All the others leave it out. In our tests on six compounds, our DFT code and VASP differed by 0.01 eV per atom on average in the coupling's effect on the formation energy.", "The hull is built from a list of measured and predicted phases of these elements, in the same method. Most of those were relaxed by a learned potential and then loosely by DFT, which in a few left the potential's cell as it was.", "Without spin–orbit coupling, which lowers free atoms of Tl, Pb, Bi and Po, the cohesive energy is too high.", "The formation energy leaves out zero-point energy, which matters with so much hydrogen.", "A label such as H1 counts that element's sites, in the structure's order.", "Our list of phases has no other structure of this formula, so none was compared.", "The gap in r²SCAN is typically 20 to 30% too narrow, by our tests."], "values": {"formation_energy_eV_per_atom": -1.17, "energy_above_hull_meV_per_atom": 0, "cohesive_energy_eV_per_atom": 3.83, "band_gap_eV": 4.28, "gap_is_direct": false, "least_direct_gap_eV": 4.36, "density_g_per_cm3": 4.06, "volume_Å3_per_atom": 11.92, "magnetic_order": "none", "formation_energy_with_spin_orbit_eV_per_atom": -1.16, "band_gap_with_spin_orbit_eV": 4.23, "least_direct_gap_with_spin_orbit_eV": 4.3, "dimensions_of_bonding": 3, "is_polar": false, "nearest_neighbours_Å": {"H–O": 0.99, "As–O": 1.64, "Tl–O": 2.86}, "neighbours": {"Tl": "8 O at 2.86 to 3.39 Å [2 more O at 3.96 Å]", "H1, H2, H3 and H4": "1 O at 0.99 to 1.03 Å, facing 1 O at 1.52 to 1.64 Å (O–H···O 163 to 177°)", "As1": "6 O (2 at 1.77, 2 at 1.84 and 2 at 1.89 Å) [AsO₆ octahedron, angles 81 to 97°]", "As2 and As3": "4 O at 1.64 to 1.72 Å [AsO₄ tetrahedron, angles 103 to 114°]", "O1": "1 H at 1.60 Å (bonded to another atom) and 2 As at 1.84 Å (As–O–As 99°)", "O2 and O6": "1 H at 0.99 to 1.00 Å and 1 As at 1.71 to 1.77 Å", "O3": "1 H at 1.52 Å (bonded to another atom), 1 As at 1.66 Å and 2 Tl at 2.88 Å", "O4": "1 H at 1.03 Å, 1 As at 1.71 Å and 2 Tl at 3.22 Å", "O5": "1 As at 1.64 Å", "O7": "2 As at 1.72 and 1.89 Å (119° apart) and 1 Tl at 3.39 Å", "O8": "1 H at 1.02 Å, 1 As at 1.72 Å and 1 Tl at 2.86 Å (As–O–Tl 130°)"}, "lowest_mixture_of_other_formulas": [{"formula": "TlHAs2O6", "space_group": "P2_1/c", "share_of_atoms": 0.476, "formation_energy_eV_per_atom": -1.234, "structure_is_by_analogy": true}, {"formula": "H5As3O10", "space_group": "P-1", "share_of_atoms": 0.286, "formation_energy_eV_per_atom": -1.16, "structure_is_from": "the Materials Project"}, {"formula": "H2O", "space_group": "Cmc2_1", "share_of_atoms": 0.238, "formation_energy_eV_per_atom": -1.045, "structure_is_from": "the Materials Project"}], "energy_above_that_mixture_meV_per_atom": -2}, "structure": {"cell": {"a": 19.807, "b": 9.274, "c": 5.493, "beta": 97.24}, "sites": [["Tl", "4e", 0.25, 0.25, 0], ["H", "4i", 0.0747, 0, 0.6326], ["H", "4i", 0.2559, 0, 0.502], ["H", "8j", 0.0138, 0.357, 0.2397], ["H", "8j", 0.0924, 0.3194, 0.7137], ["As", "4g", 0, 0.1511, 0], ["As", "4i", 0.1272, 0, 0.2736], ["As", "4i", 0.3692, 0, 0.521], ["O", "4i", 0.0126, 0, 0.7927], ["O", "4i", 0.1216, 0, 0.5809], ["O", "4i", 0.2103, 0, 0.2575], ["O", "4i", 0.2944, 0, 0.647], ["O", "4i", 0.437, 0, 0.7255], ["O", "8j", 0.0206, 0.2784, 0.7799], ["O", "8j", 0.0933, 0.1517, 0.1269], ["O", "8j", 0.138, 0.3498, 0.6637]], "relaxed_in": "r²SCAN", "before_relaxation": {"source": "a calculated one from the Open Quantum Materials Database", "space_group": "C2/m", "cell": {"a": 19.686, "b": 9.101, "c": 5.362, "beta": 97.5}, "sites": [["Tl", "4e", 0.25, 0.25, 0], ["H", "4i", 0.0743, 0, 0.6577], ["H", "4i", 0.2529, 0, 0.508], ["H", "8j", 0.0139, 0.3688, 0.2462], ["H", "8j", 0.0913, 0.3176, 0.7119], ["As", "4g", 0, 0.1567, 0], ["As", "4i", 0.1278, 0, 0.289], ["As", "4i", 0.3674, 0, 0.5313], ["O", "4i", 0.0116, 0, 0.7831], ["O", "4i", 0.1235, 0, 0.6077], ["O", "4i", 0.2129, 0, 0.2709], ["O", "4i", 0.2925, 0, 0.6685], ["O", "4i", 0.4383, 0, 0.7422], ["O", "8j", 0.0217, 0.2859, 0.7715], ["O", "8j", 0.0949, 0.1577, 0.1317], ["O", "8j", 0.1389, 0.3439, 0.6575]]}}, "notes_on_the_results": {"notes": ["DFT reaches this structure both by itself and after a learned potential has taken the relaxation's first steps. No distortion of lower symmetry was looked for, except any that an order of spins or orbitals brings, so the crystal may be unstable against one.", "Its formula gives only the ratio of its atoms. Judged by their distances, some form H6As4O14 groups.", "Through its 8 O, Tl shares edges with 2 Tl and 2 As, and corners with 6 As. Through its 6 O, As1 shares an edge with 1 As, and corners with 2 Tl and 2 As (As–O–As 119°). Through its 4 O, As2 shares edges with 2 Tl, and corners with 2 As (As–O–As 119°). Through its 4 O, As3 shares corners with 4 Tl.", "The formation energy is relative to hcp Tl, H₂ molecules, black As (not its usual form) and O₂ molecules.", "The relaxed crystal is itself among the listed phases, one from OQMD.", "No moments survive from a start with parallel spins.", "The band gap is indirect, from the zone-boundary point k = (1, 0, −0.5) to the zone-boundary point k = (1, 0, 0). The least direct gap lies at the zone-boundary point k = (1, 0, 0). Here k is in the reciprocal axes of the conventional cell."]}, "run_times": {"relaxation_and_ground_state": ["The learned potential PET-MAD, first guess at the structure, which DFT may not use (42 atoms): 19 s on 4 vCPUs (Intel Xeon).", "Our DFT code, r²SCAN single point, 2 runs (42 atoms, 24 k-points, spin-polarised): 5 to 6 s each on 16 vCPUs (AMD EPYC).", "Our DFT code, r²SCAN single point (42 atoms, 12 k-points): 13 s on 4 vCPUs (Intel Xeon).", "Our DFT code, r²SCAN relaxation, 4 runs (42 atoms): from 8 s (12 k-points, 3 steps) to 27 s (24 k-points, 10 steps) on 16 vCPUs, summing to 64 s.", "Our DFT code, r²SCAN single point with band energies, 2 runs (42 atoms, 24 k-points): 17 s (bands at 33 k-points) and 36 s (bands at 68 k-points) on 16 vCPUs (Intel Xeon).", "Our DFT code, r²SCAN+SOC single point with band energies (42 atoms, 12 k-points, bands at 11 k-points): 28 s on 16 vCPUs (Intel Xeon).", "Together these used 44 vCPU-minutes."]}}